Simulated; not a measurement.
{"formula": "Sc6P2N", "space_group": "P2_1/c", "property": "electric field gradients and quadrupole couplings", "method": {"name": "r²SCAN", "program": "dft", "known_error": "In our tests on 74 crystals, 83 quadrupole couplings of various elements lay typically 10% from the measured ones, and within 25% four times in five, though small ones can be far off."}, "notes": ["The gradients are for atoms at rest. Vzz is the tensor's principal value of largest size. A coupling is the size of eQVzz/h, for the isotope's tabulated quadrupole moment Q (Stone, IAEA, INDC(NDS)-0833, 2021). A site's number counts its element's sites in the structure's order."], "caution": "Some of these results are doubtful; see the notes after them.", "structure": {"cell": {"a": 5.765, "b": 6.746, "c": 10.011, "beta": 122.93}, "sites": [["Sc", "4e", 0.1191, 0.0302, 0.2504], ["Sc", "4e", 0.1955, 0.6949, 0.053], ["Sc", "4e", 0.3738, 0.1656, 0.0518], ["P", "4e", 0.3137, 0.1173, 0.7517], ["N", "2a", 0, 0, 0]], "relaxed_in": "r²SCAN", "starting_structure": "a calculated one from the Alexandria database"}, "values": {"sites": {"Sc1": {"Vzz_1e21_V_per_m2": 3.59, "asymmetry": 0.62, "Vzz_axis": "at 90° to its shortest bond (to N)", "isotope": "45Sc", "quadrupole_coupling_size_MHz": 19.1, "highest_NQR_line_MHz": 3.93}, "Sc2": {"Vzz_1e21_V_per_m2": -2.74, "asymmetry": 0.96, "Vzz_axis": "at 15° to its shortest bond (to N)", "isotope": "45Sc", "quadrupole_coupling_size_MHz": 14.6, "highest_NQR_line_MHz": 2.81}, "Sc3": {"Vzz_1e21_V_per_m2": -2.39, "asymmetry": 0.78, "Vzz_axis": "towards a neighbouring N", "isotope": "45Sc", "quadrupole_coupling_size_MHz": 12.7, "highest_NQR_line_MHz": 2.55}, "P": {"Vzz_1e21_V_per_m2": -2.56, "asymmetry": 0.23}, "N": {"Vzz_1e21_V_per_m2": -0.77, "asymmetry": 0.24, "isotope": "14N", "quadrupole_coupling_size_MHz": 0.38, "highest_NQR_line_MHz": 0.308}}}, "ground_state": {"method": "r²SCAN", "program": "dft", "energy_above_hull_meV_per_atom": 29, "magnetic_order": "none"}, "notes_on_the_results": {"notes": ["At P and N, a coarser mesh of k-points may change the gradient by up to a quarter, or by 0.04 × 10²¹ V/m² where it is small.", "Where the asymmetry is near 1, Vzz's sign and axis say little."]}, "run_times": {"this_property": ["r²SCAN single point with electric field gradients, 2 runs (18 atoms): 17 s (280 k-points) and 26 s (588 k-points) on 16 vCPUs (AMD EPYC)."]}}